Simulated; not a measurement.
{"formula": "ZnSe", "space_group": "R3m", "property": "Seebeck coefficient against doping and temperature", "of": {"carriers": "electrons"}, "method": {"name": "Boltzmann equation at a constant relaxation time, on HSE06's bands with spin–orbit coupling, as our own script fitted them to its levels and r²SCAN's", "program": "The DFT code and BoltzTraP2 26.3.1", "known_error": "In our only tests with gaps over 1 eV in r²SCAN, on three oxides and TiCoSb, whose gaps reach 2.2 eV, it fell short of all 14 measured coefficients, typically by a third. Our checks add no k-points between the lines that a note describes, so a value can occasionally be off by several times what they show, above all where many bands cross near an edge, as in a supercell."}, "notes": ["Each mass is that of one parabolic band with as many electrons and the same conductivity or Seebeck coefficient.", "The values without an axis are for grains of all orientations side by side.", "While one sign of carrier conducts, the coefficient depends on how the relaxation time changes with energy, and not on its length. The second set of values has scattering in proportion to the density of states, which in doped crystals missed measurements by more, nearly always falling short, and sometimes had the wrong sign.", "The highest power factor is sought among the dopings of 10¹⁷ to 10²¹ per cm³ that give the coefficient the carriers' own sign, and leave the Fermi level within 0.5 eV of the gap.", "Doping only moves the Fermi level in the static crystal's bands, which is crude at 10²¹ per cm³. Phonon drag and polarons are left out, and whether the crystal can be so doped or so heated isn't calculated.", "The remaining notes are on the crystal's structure and ground state.", "The gap in r²SCAN is typically 20 to 30% too narrow, by our tests."], "caution": "Some of these results are doubtful; see the notes after them.", "structure": {"cell": {"a": 4.002, "c": 29.531}, "sites": [["Zn", "3a", 0, 0, 0], ["Zn", "3a", 0, 0, 0.2224], ["Zn", "3a", 0, 0, 0.4446], ["Se", "3a", 0, 0, 0.0833], ["Se", "3a", 0, 0, 0.3054], ["Se", "3a", 0, 0, 0.5279]], "relaxed_in": "r²SCAN", "starting_structure": "a calculated one from the Alexandria database"}, "values": {"net_doping_per_cm3": [1e+18, 1e+19, 1e+20, 1e+21], "seebeck_coefficient_microvolt_per_K": {"300 K": [-242, -86, -22, null], "600 K": [-330, -151, -44, null], "900 K": [-385, -198, -66, null]}, "seebeck_coefficient_with_scattering_by_density_of_states_microvolt_per_K": {"300 K": [-197, -54, -7, null], "600 K": [-279, -105, -15, null], "900 K": [-330, -145, -25, null]}, "seebeck_coefficient_by_axis_microvolt_per_K": {"a": {"300 K": [-242, -86, -22, null], "600 K": [-330, -150, -44, null], "900 K": [-385, -198, -66, null]}, "c": {"300 K": [-242, -86, -22, null], "600 K": [-331, -151, -45, null], "900 K": [-386, -198, -66, null]}}, "conductivity_over_relaxation_time_1e18_per_ohm_m_s": {"300 K": [0.2, 1.9, 14, null], "600 K": [0.19, 1.8, 14, null], "900 K": [0.18, 1.7, 13, null]}, "conductivity_over_relaxation_time_by_axis_1e18_per_ohm_m_s": {"a": {"300 K": [0.19, 1.8, 13, null], "600 K": [0.18, 1.7, 13, null], "900 K": [0.17, 1.6, 13, null]}, "c": {"300 K": [0.21, 2.0, 15, null], "600 K": [0.2, 1.9, 15, null], "900 K": [0.19, 1.8, 15, null]}}, "fermi_level_above_the_conduction_band_bottom_eV": {"300 K": [0.0, 0.11, 0.47, null], "600 K": [-0.07, 0.09, 0.46, null], "900 K": [-0.15, 0.06, 0.45, null]}, "conductivity_mass_in_electron_masses": {"300 K": [0.14, 0.15, 0.2, null], "600 K": [0.15, 0.16, 0.2, null], "900 K": [0.16, 0.17, 0.21, null]}, "seebeck_mass_in_electron_masses": {"300 K": [0.14, 0.14, 0.16, null], "600 K": [0.14, 0.14, 0.16, null], "900 K": [0.14, 0.15, 0.16, null]}, "highest_power_factor_over_relaxation_time_1e10_W_per_m_K2_s": {"300 K": 1.5, "600 K": 4.1, "900 K": 7.3}, "doping_at_that_power_factor_per_cm3": {"300 K": 4e+18, "600 K": 1e+19, "900 K": 2e+19}, "seebeck_coefficient_at_that_power_factor_microvolt_per_K": {"300 K": -134, "600 K": -133, "900 K": -137}, "gap_of_these_bands_eV": 2.32}, "ground_state": {"method": "r²SCAN", "program": "dft", "energy_above_hull_meV_per_atom": 0, "magnetic_order": "none"}, "notes_on_the_results": {"notes": ["The bands are r²SCAN's, corrected by a fit to HSE06's own levels at 51 k-points. Near the edges the fit misses a point that is left out of it by about 2 meV, on average.", "The bands have a gap of 2.32 eV, against a gap of 1.78 eV in r²SCAN with spin–orbit coupling.", "Within 0.3 eV of their bottom, the conduction bands have minima at Γ (one valley).", "The sums count the calculated bands' states within 1.2 eV of the band edges, with BoltzTraP2's limit on the Fermi function's argument (fd._FD_XMAX) set to 60. For the second set, our script finds the mean squared velocity at each energy in bins of 0.005 meV, on up to eight randomly shifted k-meshes.", "BoltzTraP2 interpolated the bands from 340 k-points that symmetry leaves distinct, and misses further points near the edges by about 1 meV. The crystal's lattice planes lie up to 9.8 Å apart, so each k-point near a band edge was put on a line of 16 across the zone, at right angles to those planes. As a check, the sums were repeated with lines of half as many, and with a Fourier series that is smoother from one line to the next, each time with other random shifts. That changes the given tables of Seebeck coefficients and conductivities by 3% or less, with a coefficient's size taken as at least 86 μV/K and at most 500.", "A null Seebeck coefficient at one doping is where the Fermi level would lie over 0.5 eV beyond the gap, which wasn't calculated."]}, "run_times": {"this_property": ["r²SCAN+SOC single point with band energies, 2 runs (6 atoms, 100 k-points): 9 s (bands at 48 k-points) and 14 s (bands at 41 k-points) on 16 vCPUs (Intel Xeon).", "r²SCAN+SOC single point with band energies, 3 runs (6 atoms, 100 k-points): from 23 s (bands at 3 k-points) to 34 s (bands at 8 k-points) on 4 vCPUs (Intel Xeon), summing to 91 s.", "Gaussian-process model of a hybrid's correction to the bands, 3 runs: 1 to 2 s each on 4 vCPUs (AMD EPYC), summing to 4 s.", "HSE06+SOC single point with band energies, 2 runs (6 atoms, 32 k-points, light settings): 3.0 min (bands at 24 k-points) and 3.0 min (bands at 19 k-points) on 16 vCPUs (Intel Xeon).", "r²SCAN+SOC single point with band energies, 2 runs (6 atoms, 100 k-points): 27 s (bands at 133 k-points) and 27 s (bands at 132 k-points) on 16 vCPUs (Intel Xeon).", "BoltzTraP2, band interpolation and Boltzmann transport, 3 runs (6 atoms, 18 bands): from 29 s to 31 s (both of those: 340 irreducible k-points) on 4 vCPUs (AMD EPYC), summing to 90 s.", "BoltzTraP2, band interpolation and search for valleys (6 atoms, 18 bands, 81 irreducible k-points): 5 s on 4 vCPUs (AMD EPYC).", "Together these used 2.1 vCPU-hours."]}}